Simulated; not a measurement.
{"formula": "Rb2Li2P2S6", "space_group": "C2/m", "property": "orbital make-up of the electronic states", "method": {"name": "r²SCAN+rVV10, with Löwdin's projections of the states", "program": "our DFT code", "known_error": "In our tests on 61 crystals, our DFT code and VASP agreed within 0.05 eV on a centre and 1 point on a share nine times in ten, but another choice of orbitals often changes a share by 10 to 60% of itself, and typically moves a centre by 0.1 eV, or by 0.3 for an early metal's d and 0.7 for a metal's p."}, "notes": ["Our DFT code projects the states on free atoms' orbitals, made orthogonal by Löwdin's method, and our own script averages over energy, so counts and shares are approximate.", "A shell's centre is the mean energy of the middle 80% of its filled states, over all its element's atoms, and its marks are the means around their 10% and 90% points. Its count includes its share of the bonds, so a formally empty shell has one too.", "Energies are from the valence-band top, and states are counted down to −17 eV. A shell may have gaps between its marks, so its centre is a mean and needn't be a level. Weight in a distant band can pull a mark far out, and the centre too.", "The shares of the highest filled and the lowest empty state are means over any states that are degenerate with them. Those within 0.3 eV can differ, since a flatter band nearby can outweigh that state.", "These states are calculated without spin–orbit coupling, which would split Rb 4p.", "The remaining notes are on the crystal's structure and ground state.", "The gap in r²SCAN+rVV10 is typically 20 to 30% too narrow, by our tests."], "caution": "Some of these results are doubtful; see the notes after them.", "values": {"filled_shells": {"Rb 4p": {"electrons_per_atom": 6.0, "centre_eV": -10.1, "lower_mark_eV": -10.2, "upper_mark_eV": -10.0}, "P 3p": {"electrons_per_atom": 2.9, "centre_eV": null, "lower_mark_eV": null, "upper_mark_eV": -3.1}, "S 3p": {"electrons_per_atom": 4.8, "centre_eV": -2.03, "lower_mark_eV": -5.4, "upper_mark_eV": -0.5}}, "shares_within_0.3_eV_of_the_valence_band_top_percent": {"S 3p": 98, "the rest": 1}, "shares_within_0.3_eV_of_the_conduction_band_bottom_percent": {"S 3p": 22, "P 3p": 21, "the rest": 56}, "shares_of_the_highest_filled_state_percent": {"S 3p": 99, "the rest": 1}, "shares_of_the_lowest_empty_state_percent": {"P 3p": 26, "S 3p": 19, "the rest": 56}}, "structure": {"cell": {"a": 12.154, "b": 7.016, "c": 7.166, "beta": 99.89}, "sites": [["Rb", "4i", 0.1651, 0, 0.7184], ["Li", "4g", 0, 0.304, 0], ["P", "4i", 0.4821, 0, 0.65], ["S", "4i", 0.3704, 0, 0.1647], ["S", "8j", 0.1007, 0.2547, 0.3184]], "relaxed_in": "r²SCAN+rVV10", "starting_structure": "a calculated one from the Alexandria database"}, "ground_state": {"method": "r²SCAN+rVV10", "program": "our DFT code", "energy_above_hull_meV_per_atom": 47, "magnetic_order": "none"}, "notes_on_the_results": {"notes": ["Part of P 3p lies far down, among the s bands, which pull its lower mark down to −12.7 eV, and can pull its centre too, which comes out at −7.03 eV, so neither is given as a value.", "The highest energy at which Rb 4p holds most of the states is −9.99 eV, and the next band begins 0.65 eV above that.", "The rest of the states lies in shells that aren't named, such as most elements' outer s, or in no orbital, as between the atoms. At the conduction-band bottom it is so large that the named shells are a poor description. Most metals' empty p shells aren't projected on, so their neighbours' counts and shares take in part of that weight."]}, "run_times": {"this_property": ["Our DFT code, r²SCAN+rVV10 single point with density of states (12 atoms, 100 k-points, 800-point k-mesh for the density of states): 28 s on 16 vCPUs (Intel Xeon)."]}}